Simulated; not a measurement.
{"formula": "MgCuAu4Zn2", "space_group": "R-3m", "property": "orbital make-up of the electronic states", "method": {"name": "r²SCAN, with Löwdin's projections of the states", "program": "our DFT code", "known_error": "In our tests on 61 crystals, our DFT code and VASP agreed within 0.05 eV on a centre and 1 point on a share nine times in ten, but another choice of orbitals often changes a share by 10 to 60% of itself, and typically moves a centre by 0.1 eV, or by 0.3 for an early metal's d and 0.7 for a metal's p."}, "notes": ["Our DFT code projects the states on free atoms' orbitals, made orthogonal by Löwdin's method, and our own script averages over energy, so counts and shares are approximate.", "A shell's centre is the mean energy of the middle 80% of its filled states, over all its element's atoms, and its marks are the means around their 10% and 90% points. Its count includes its share of the bonds, so a formally empty shell has one too.", "In our tests against measurement (in arXiv:1505.05245 and arXiv:2007.11150), r²SCAN put the d states of Zn and Cd 1.6 to 3.2 eV too high.", "Energies are from the Fermi level, and states are counted down to −12 eV, or −17 for Zn 3d. A shell may have gaps between its marks, so its centre is a mean and needn't be a level. Weight in a distant band can pull a mark far out, and the centre too.", "Densities of states are of both spins, and are converged to about 5%, except beside narrow peaks and in dips. Those at the Fermi level are averaged over about 0.1 eV, so beside a steep edge they take in its tail.", "These states are calculated without spin–orbit coupling, which would split Au 5d."], "caution": "Some of these results are doubtful; see the notes after them.", "values": {"filled_shells": {"Cu 3d": {"electrons_per_atom": 9.8, "centre_eV": -2.61, "lower_mark_eV": -4.6, "upper_mark_eV": -1.9}, "Au 5d": {"electrons_per_atom": 9.8, "centre_eV": -5.06, "lower_mark_eV": -6.7, "upper_mark_eV": -3.4}, "Zn 3d": {"electrons_per_atom": 10.0, "centre_eV": -7.82, "lower_mark_eV": -8.0, "upper_mark_eV": -6.7}}, "states_at_the_fermi_level_per_eV_per_atom": 0.25, "mean_states_per_eV_per_atom_in_ranges_from_the_fermi_level": {"−1.5 to 0 eV": 0.29, "−0.3 to 0 eV": 0.24, "0 to 0.3 eV": 0.24, "0 to 1.5 eV": 0.24}, "shares_at_the_fermi_level_percent": {"Au 5d": 11, "Cu 3d": 5, "Zn 3d": 1, "the rest": 83}, "states_at_the_fermi_level_per_eV_per_atom_of_its_element": {"Cu 3d": 0.11, "Au 5d": 0.057, "Zn 3d": 0.005}}, "structure": {"cell": {"a": 4.466, "c": 21.815}, "sites": [["Mg", "3a", 0, 0, 0], ["Cu", "3b", 0, 0, 0.5], ["Au", "6c", 0, 0, 0.1277], ["Au", "6c", 0, 0, 0.379], ["Zn", "6c", 0, 0, 0.251]], "relaxed_in": "r²SCAN", "starting_structure": "a calculated one from the Alexandria database"}, "ground_state": {"method": "r²SCAN", "program": "our DFT code", "energy_above_hull_meV_per_atom": 11, "magnetic_order": "none"}, "notes_on_the_results": {"notes": ["Within 1.5 eV of the Fermi level the density of states, per eV and atom and averaged over about 0.1 eV, is highest (0.36) at the lower end of that range. Within 1.5 eV of the Fermi level it is lowest (0.22) at the upper end of that range.", "The rest of the states lies in shells that aren't named, such as most elements' outer s, or in no orbital, as between the atoms. At the Fermi level it is so large that the named shells are a poor description. Most metals' empty p shells aren't projected on, so their neighbours' counts and shares take in part of that weight."]}, "run_times": {"this_property": ["Our DFT code, r²SCAN single point with density of states (8 atoms, 9×9×9 k-mesh, 17×17×17 k-mesh for the density of states): 32 s on 16 vCPUs (AMD EPYC)."]}}